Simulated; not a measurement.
{"formula": "Mo2(PO4)3", "space_group": "P1", "property": "electric field gradients and quadrupole couplings", "method": {"name": "r²SCAN+U (U = 2.7 eV on Mo)", "program": "dft", "known_error": "In our tests on 74 crystals, none a known magnet or with a U, 83 quadrupole couplings lay typically 10% from the measured ones, but small ones can be far off, and in four salts with nearly degenerate d orbitals Fe's Mössbauer splittings were mostly 1.6 to 3 times too large."}, "notes": ["The gradients are for atoms at rest. Vzz is the tensor's principal value of largest size. A coupling is the size of eQVzz/h, for the isotope's tabulated quadrupole moment Q (Stone, IAEA, INDC(NDS)-0833, 2021). A site's number counts its element's sites in the structure's order.", "The gradients are those of the magnetic state, whose order, uneven filling of the orbitals or slight distortion can give a site a gradient or an asymmetry that the structure's symmetry forbids. Where it makes a site's atoms differ, the largest is given. An NQR line leaves out the hyperfine field of that order, which would split it.", "The remaining notes are on the crystal's structure and ground state.", "The gap in r²SCAN+U may be too narrow, but a U on Mo or W can also open a gap in a crystal that is really a metal.", "r²SCAN+U can choose the wrong magnetic order, or give one to a crystal that really has none."], "caution": "Some of these results are doubtful; see the notes after them.", "structure": {"cell": {"a": 8.566, "b": 8.608, "c": 8.887, "alpha": 61.16, "beta": 61.39, "gamma": 60.29}, "sites": [["Mo", "1a", 0, 0, 0], ["Mo", "1a", 0.2108, 0.2272, 0.3598], ["Mo", "1a", 0.4933, 0.5018, 0.511], ["Mo", "1a", 0.7141, 0.7217, 0.8646], ["P", "1a", 0.1071, 0.8238, 0.6909], ["P", "1a", 0.3167, 0.6134, 0.1857], ["P", "1a", 0.3946, 0.1084, 0.6813], ["P", "1a", 0.5965, 0.9047, 0.1779], ["P", "1a", 0.8246, 0.3932, 0.6821], ["P", "1a", 0.8816, 0.333, 0.1868], ["O", "1a", 0.0658, 0.2671, 0.2317], ["O", "1a", 0.1008, 0.8249, 0.8664], ["O", "1a", 0.1491, 0.8011, 0.1641], ["O", "1a", 0.1544, 0.9913, 0.5298], ["O", "1a", 0.2117, 0.0809, 0.842], ["O", "1a", 0.259, 0.6379, 0.6645], ["O", "1a", 0.2749, 0.4555, 0.1928], ["O", "1a", 0.3429, 0.5609, 0.3638], ["O", "1a", 0.3491, 0.1741, 0.5051], ["O", "1a", 0.4264, 0.2622, 0.6858], ["O", "1a", 0.4442, 0.0918, 0.2044], ["O", "1a", 0.495, 0.6312, 0.0267], ["O", "1a", 0.5551, 0.9222, 0.6917], ["O", "1a", 0.5727, 0.7371, 0.3433], ["O", "1a", 0.6014, 0.8957, 0.0085], ["O", "1a", 0.6373, 0.445, 0.6613], ["O", "1a", 0.7177, 0.3412, 0.3623], ["O", "1a", 0.7875, 0.922, 0.1405], ["O", "1a", 0.82, 0.5372, 0.7383], ["O", "1a", 0.8631, 0.1971, 0.8248], ["O", "1a", 0.8708, 0.5209, 0.0385], ["O", "1a", 0.9035, 0.1796, 0.1309], ["O", "1a", 0.9164, 0.8332, 0.7071], ["O", "1a", 0.9839, 0.3867, 0.5011]], "relaxed_in": "r²SCAN+U (U = 2.7 eV on Mo)", "starting_structure": "a calculated one from the Materials Project"}, "values": {"sites": {"Mo1": {"Vzz_1e21_V_per_m2": 9.27, "asymmetry": 0.22, "isotope": "95Mo", "quadrupole_coupling_size_MHz": 4.93, "highest_NQR_line_MHz": 1.46}, "Mo2": {"Vzz_1e21_V_per_m2": 9.64, "asymmetry": 0.26, "isotope": "95Mo", "quadrupole_coupling_size_MHz": 5.13, "highest_NQR_line_MHz": 1.52}, "Mo3": {"Vzz_1e21_V_per_m2": -12.0, "asymmetry": 0.2, "isotope": "95Mo", "quadrupole_coupling_size_MHz": 6.37, "highest_NQR_line_MHz": 1.9}, "Mo4": {"Vzz_1e21_V_per_m2": -12.4, "asymmetry": 0.13, "isotope": "95Mo", "quadrupole_coupling_size_MHz": 6.58, "highest_NQR_line_MHz": 1.97}, "P1": {"Vzz_1e21_V_per_m2": 1.15, "asymmetry": 0.55}, "P2": {"Vzz_1e21_V_per_m2": 0.85, "asymmetry": 0.03}, "P3": {"Vzz_1e21_V_per_m2": -4.34, "asymmetry": 0.92}, "P4": {"Vzz_1e21_V_per_m2": 3.12, "asymmetry": 0.31}, "P5": {"Vzz_1e21_V_per_m2": 1.03, "asymmetry": 0.52}, "P6": {"Vzz_1e21_V_per_m2": 3.3, "asymmetry": 0.33}, "O1": {"Vzz_1e21_V_per_m2": 9.28, "asymmetry": 0.06, "Vzz_axis": "towards a neighbouring P", "isotope": "17O", "quadrupole_coupling_size_MHz": 5.75, "highest_NQR_line_MHz": 1.72}, "O2": {"Vzz_1e21_V_per_m2": 10.3, "asymmetry": 0.06, "Vzz_axis": "towards a neighbouring P", "isotope": "17O", "quadrupole_coupling_size_MHz": 6.36, "highest_NQR_line_MHz": 1.91}, "O3": {"Vzz_1e21_V_per_m2": 10.1, "asymmetry": 0.22, "Vzz_axis": "towards a neighbouring P", "isotope": "17O", "quadrupole_coupling_size_MHz": 6.27, "highest_NQR_line_MHz": 1.86}, "O4": {"Vzz_1e21_V_per_m2": 11.2, "asymmetry": 0.12, "Vzz_axis": "towards a neighbouring P", "isotope": "17O", "quadrupole_coupling_size_MHz": 6.93, "highest_NQR_line_MHz": 2.07}, "O5": {"Vzz_1e21_V_per_m2": 9.75, "asymmetry": 0.07, "Vzz_axis": "towards a neighbouring P", "isotope": "17O", "quadrupole_coupling_size_MHz": 6.03, "highest_NQR_line_MHz": 1.81}, "O6": {"Vzz_1e21_V_per_m2": 10.1, "asymmetry": 0.17, "Vzz_axis": "towards a neighbouring P", "isotope": "17O", "quadrupole_coupling_size_MHz": 6.26, "highest_NQR_line_MHz": 1.87}, "O7": {"Vzz_1e21_V_per_m2": 10.3, "asymmetry": 0.43, "Vzz_axis": "at 13° to its shortest bond (to P)", "isotope": "17O", "quadrupole_coupling_size_MHz": 6.38, "highest_NQR_line_MHz": 1.85}, "O8": {"Vzz_1e21_V_per_m2": 10.3, "asymmetry": 0.18, "Vzz_axis": "towards a neighbouring P", "isotope": "17O", "quadrupole_coupling_size_MHz": 6.36, "highest_NQR_line_MHz": 1.9}, "O9": {"Vzz_1e21_V_per_m2": 9.74, "asymmetry": 0.09, "Vzz_axis": "towards a neighbouring P", "isotope": "17O", "quadrupole_coupling_size_MHz": 6.03, "highest_NQR_line_MHz": 1.81}, "O10": {"Vzz_1e21_V_per_m2": 10.0, "asymmetry": 0.3, "Vzz_axis": "at 12° to its shortest bond (to P)", "isotope": "17O", "quadrupole_coupling_size_MHz": 6.22, "highest_NQR_line_MHz": 1.83}, "O11": {"Vzz_1e21_V_per_m2": 10.3, "asymmetry": 0.19, "Vzz_axis": "towards a neighbouring P", "isotope": "17O", "quadrupole_coupling_size_MHz": 6.37, "highest_NQR_line_MHz": 1.9}, "O12": {"Vzz_1e21_V_per_m2": 10.5, "asymmetry": 0.24, "Vzz_axis": "towards a neighbouring P", "isotope": "17O", "quadrupole_coupling_size_MHz": 6.48, "highest_NQR_line_MHz": 1.92}, "O13": {"Vzz_1e21_V_per_m2": 9.94, "asymmetry": 0.28, "Vzz_axis": "towards a neighbouring P", "isotope": "17O", "quadrupole_coupling_size_MHz": 6.15, "highest_NQR_line_MHz": 1.82}, "O14": {"Vzz_1e21_V_per_m2": 10.6, "asymmetry": 0.08, "Vzz_axis": "towards a neighbouring P", "isotope": "17O", "quadrupole_coupling_size_MHz": 6.58, "highest_NQR_line_MHz": 1.97}, "O15": {"Vzz_1e21_V_per_m2": 10.0, "asymmetry": 0.05, "Vzz_axis": "towards a neighbouring P", "isotope": "17O", "quadrupole_coupling_size_MHz": 6.22, "highest_NQR_line_MHz": 1.87}, "O16": {"Vzz_1e21_V_per_m2": 10.3, "asymmetry": 0.42, "Vzz_axis": "towards a neighbouring P", "isotope": "17O", "quadrupole_coupling_size_MHz": 6.38, "highest_NQR_line_MHz": 1.85}, "O17": {"Vzz_1e21_V_per_m2": 10.0, "asymmetry": 0.22, "Vzz_axis": "towards a neighbouring P", "isotope": "17O", "quadrupole_coupling_size_MHz": 6.22, "highest_NQR_line_MHz": 1.85}, "O18": {"Vzz_1e21_V_per_m2": 9.27, "asymmetry": 0.09, "Vzz_axis": "towards a neighbouring P", "isotope": "17O", "quadrupole_coupling_size_MHz": 5.74, "highest_NQR_line_MHz": 1.72}, "O19": {"Vzz_1e21_V_per_m2": 10.6, "asymmetry": 0.38, "Vzz_axis": "towards a neighbouring P", "isotope": "17O", "quadrupole_coupling_size_MHz": 6.55, "highest_NQR_line_MHz": 1.91}, "O20": {"Vzz_1e21_V_per_m2": 10.6, "asymmetry": 0.25, "Vzz_axis": "towards a neighbouring P", "isotope": "17O", "quadrupole_coupling_size_MHz": 6.58, "highest_NQR_line_MHz": 1.95}, "O21": {"Vzz_1e21_V_per_m2": 10.2, "asymmetry": 0.28, "Vzz_axis": "towards a neighbouring P", "isotope": "17O", "quadrupole_coupling_size_MHz": 6.32, "highest_NQR_line_MHz": 1.87}, "O22": {"Vzz_1e21_V_per_m2": 11.0, "asymmetry": 0.29, "Vzz_axis": "towards a neighbouring P", "isotope": "17O", "quadrupole_coupling_size_MHz": 6.8, "highest_NQR_line_MHz": 2.01}, "O23": {"Vzz_1e21_V_per_m2": 9.92, "asymmetry": 0.2, "Vzz_axis": "towards a neighbouring P", "isotope": "17O", "quadrupole_coupling_size_MHz": 6.14, "highest_NQR_line_MHz": 1.83}, "O24": {"Vzz_1e21_V_per_m2": 10.4, "asymmetry": 0.12, "Vzz_axis": "towards a neighbouring P", "isotope": "17O", "quadrupole_coupling_size_MHz": 6.43, "highest_NQR_line_MHz": 1.92}}}, "ground_state": {"method": "r²SCAN+U", "program": "dft", "energy_above_hull_meV_per_atom": 17, "magnetic_order": "ferrimagnetic", "kind_of_order_is_decided_in_this_method": false}, "notes_on_the_results": {"notes": ["By Löwdin's projections, O20's p orbital along the axis of Vzz holds 1.53 electrons, and the two across it 1.77 each on average; O22's p orbital along the axis of Vzz holds 1.53 electrons, and the two across it 1.77 each on average; O4's p orbital along the axis of Vzz holds 1.53 electrons, and the two across it 1.78 each on average. These counts move charge from anions to cations, so they compare only between sites with like neighbours, and to about 0.03 electron. In our tests such counts followed large changes of a gradient, but not always those of about 10%.", "Where the asymmetry is near 1, Vzz's sign and axis say little.", "The remaining notes are on the crystal's structure and ground state.", "The crystal's relaxation began in space group C2 with 34 atoms in the primitive cell, and didn't keep that symmetry.", "Another structure of this formula, one from the Materials Project in space group P2_1/c, lies 17 meV per atom below the crystal.", "The magnetic order is undecided, since the lowest states are too close to rank with confidence.", "The gap depends on the order: in r²SCAN+U and on the same k-points, another state, with opposed spins and no net moment, has a gap that is 0.07 eV wider.", "The electrons with a U may settle in several states, and this is the lowest that a search found in this cell."]}, "run_times": {"this_property": ["r²SCAN+U single point with electric field gradients (34 atoms, 128 k-points, spin-polarised): 2.7 min on 16 vCPUs (AMD EPYC).", "r²SCAN+U single point (34 atoms, 128 k-points, spin-polarised): 3.6 min on 16 vCPUs (AMD EPYC).", "Together these used 1.7 vCPU-hours."]}}